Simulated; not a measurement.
{"formula": "La2Pt4AuSn3", "space_group": "P-4m2", "property": "Mössbauer parameters", "of": {"nucleus": "119Sn"}, "method": {"name": "r²SCAN", "program": "dft", "known_error": "In our tests its isomer shifts missed 27 measured ones by 0.12 mm/s on average, and its splittings were typically a quarter off, and too large for tin(II)."}, "notes": ["The parameters are for atoms at rest. Velocities are for the γ ray of 23.87 keV. The splitting has the sign of eQVzz, for the excited level's tabulated quadrupole moment Q of −132 mb (Stone, IAEA, INDC(NDS)-0833, 2021). A site's number counts its element's sites in the structure's order.", "The isomer shift is against CaSnO₃ or SnO₂, from the density at the nucleus by a straight line that is fitted to the measured shifts of 27 sites. How well it ranks similar crystals hasn't been tested.", "Spin–orbit coupling is left out, which can move the gradients at and beside Pt, Au and Sn. In our tests it moved some heavy elements' by next to nothing, and Bi's in Bi₂Se₃ by over half."], "values": {"sites": {"Sn1": {"isomer_shift_mm_per_s": 1.77, "quadrupole_splitting_mm_per_s": 0.51, "Vzz_1e21_V_per_m2": -6.17, "asymmetry": 0, "Vzz_axis": "along c"}, "Sn2": {"isomer_shift_mm_per_s": 1.52, "quadrupole_splitting_mm_per_s": 0.33, "Vzz_1e21_V_per_m2": -3.96, "asymmetry": 0.24, "Vzz_axis": "along c (towards a neighbouring Pt)"}}, "mean_isomer_shift_mm_per_s": 1.61}, "structure": {"cell": {"a": 4.544, "c": 10.857}, "sites": [["La", "2g", 0, 0.5, 0.2574], ["Pt", "1a", 0, 0, 0], ["Pt", "1b", 0.5, 0.5, 0], ["Pt", "2g", 0, 0.5, 0.6367], ["Au", "1c", 0.5, 0.5, 0.5], ["Sn", "1d", 0, 0, 0.5], ["Sn", "2g", 0, 0.5, 0.8737]], "relaxed_in": "r²SCAN", "starting_structure": "a calculated one from the Alexandria database"}, "ground_state": {"method": "r²SCAN", "program": "dft", "energy_above_hull_meV_per_atom": 59, "magnetic_order": "none"}, "notes_on_the_results": {"notes": ["By Löwdin's projections, Sn1's valence shell holds 1.46 s and 2.98 p electrons, of which the p orbital along the axis of Vzz holds 1.00 electrons, and the two across it 0.99 each on average; Sn2's valence shell holds 1.39 s and 2.88 p electrons, of which the p orbital along the axis of Vzz holds 0.95 electrons, and the two across it 0.96 each on average. These counts move charge from anions to cations, so they compare only between sites with like neighbours, and to about 0.03 electron. In our tests an imbalance of under 0.2 electron followed the gradient poorly. In a few test crystals an s electron was worth about +3.6 mm/s of shift, and a p electron −0.4."]}, "run_times": {"this_property": ["r²SCAN single point with electric field gradients (10 atoms, 1,690 k-points): 29 s on 16 vCPUs (AMD EPYC).", "r²SCAN single point with electric field gradients (10 atoms, 784 k-points): 57 s on 4 vCPUs (AMD EPYC).", "r²SCAN single point (10 atoms, 384 k-points): 62 s on 4 vCPUs (AMD EPYC).", "Together these used 16 vCPU-minutes."]}}